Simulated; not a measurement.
{"formula": "CaYRhPt", "space_group": "P4mm", "property": "orbital make-up of the electronic states", "method": {"name": "r²SCAN, with Löwdin's projections of the states", "program": "our DFT code", "known_error": "In our tests on 61 crystals, our DFT code and VASP agreed within 0.05 eV on a centre and 1 point on a share nine times in ten, but another choice of orbitals often changes a share by 10 to 60% of itself, and typically moves a centre by 0.1 eV, or by 0.3 for an early metal's d and 0.7 for a metal's p."}, "notes": ["Our DFT code projects the states on free atoms' orbitals, made orthogonal by Löwdin's method, and our own script averages over energy, so counts and shares are approximate.", "A shell's centre is the mean energy of the middle 80% of its filled states, over all its element's atoms, and its marks are the means around their 10% and 90% points. Its count includes its share of the bonds, so a formally empty shell has one too.", "Energies are from the Fermi level, and states are counted down to −12 eV, or −17 for Y 4d. A shell may have gaps between its marks, so its centre is a mean and needn't be a level. Weight in a distant band can pull a mark far out, and the centre too.", "Densities of states are of both spins, and are converged to about 5%, except beside narrow peaks and in dips. Those at the Fermi level are averaged over about 0.1 eV, so beside a steep edge they take in its tail.", "The rest of the states lies in shells that aren't named, such as most elements' outer s, or in no orbital, as between the atoms. Most metals' empty p shells aren't projected on, so their neighbours' counts and shares take in part of that weight.", "The empty d shell of Ca is projected on for the shares, and not for the counts.", "The d shells of Ca and Y are wide enough to take in part of the neighbours' states, so their weight in the filled states and at the Fermi level can be too high.", "These states are calculated without spin–orbit coupling, which would split Pt 5d."], "values": {"filled_shells": {"Y 4d": {"electrons_per_atom": 2.1, "centre_eV": -2.65, "lower_mark_eV": -4.2, "upper_mark_eV": -0.6}, "Rh 4d": {"electrons_per_atom": 8.7, "centre_eV": -1.95, "lower_mark_eV": -3.0, "upper_mark_eV": -1.2}, "Pt 5d": {"electrons_per_atom": 9.2, "centre_eV": -3.03, "lower_mark_eV": -3.9, "upper_mark_eV": -1.7}}, "states_at_the_fermi_level_per_eV_per_atom": 0.28, "mean_states_per_eV_per_atom_in_ranges_from_the_fermi_level": {"−1.5 to 0 eV": 0.65, "−0.3 to 0 eV": 0.35, "0 to 0.3 eV": 0.26, "0 to 1.5 eV": 0.45}, "shares_at_the_fermi_level_percent": {"Y 4d": 31, "Rh 4d": 24, "Ca 3d": 11, "Pt 5d": 10, "the rest": 24}, "states_at_the_fermi_level_per_eV_per_atom_of_its_element": {"Ca 3d": 0.12, "Y 4d": 0.35, "Rh 4d": 0.26, "Pt 5d": 0.11}}, "structure": {"cell": {"a": 3.434, "c": 6.957}, "sites": [["Ca", "1a", 0, 0, 0], ["Y", "1a", 0, 0, 0.4942], ["Rh", "1b", 0.5, 0.5, 0.2662], ["Pt", "1b", 0.5, 0.5, 0.7332]], "relaxed_in": "r²SCAN", "starting_structure": "a calculated one from the Alexandria database"}, "ground_state": {"method": "r²SCAN", "program": "our DFT code", "energy_above_hull_meV_per_atom": 52, "magnetic_order": "none"}, "notes_on_the_results": {"notes": ["Within 1.5 eV of the Fermi level the density of states, per eV and atom and averaged over about 0.1 eV, is highest (2.10) at the lower end of that range. Within 1.5 eV of the Fermi level it is lowest (0.21) at +0.10 eV.", "The remaining notes are on the crystal's structure and ground state.", "Spin–orbit coupling takes the ground state's density of states at the Fermi level from 0.28 to 0.21 per eV per atom."]}, "run_times": {"this_property": ["Our DFT code, r²SCAN single point with density of states, 2 runs (4 atoms, 500 k-points, 3,610-point k-mesh for the density of states): 37 to 41 s each on 4 vCPUs (AMD EPYC).", "Of these, the runs added for the analysis of the shells (methods run: r²SCAN) used 2.5 vCPU-minutes.", "Of these, the runs added for the analysis of the Fermi level (methods run: r²SCAN) used 2.7 vCPU-minutes.", "A calculation may also rest on runs that weren't added for it."]}}